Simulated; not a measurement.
{"formula": "LuCu6O8", "space_group": "Fm-3m", "property": "electron–phonon coupling and superconductivity", "method": {"name": "An attempt at harmonic phonons and their coupling to the electrons by linear response in r²SCAN, without spin–orbit coupling, and then at the isotropic Eliashberg equations, with an assumed μ* of 0.13, the conventional value (arXiv:cond-mat/9604124), which we take at the phonons' root mean square energy", "program": "dft", "known_error": "In our tests on 39 superconductors it gave 0.3 to 5.5 times the measured transition temperature, and typically 1.3 times, on 20 its λ was typically 1.5 times the value inferred from experiment, and a few metals that hardly superconduct, or don't, got transitions of up to 12 K."}, "notes": ["The remaining notes are on the crystal's structure and ground state.", "Without a U, r²SCAN can turn an insulating oxide or halide with moments into a metal.", "r²SCAN can give a metal moments that are too large, or that the real one lacks, and can choose the wrong order."], "caution": "Some of these results are doubtful; see the notes after them.", "values": {"electron_phonon_coupling_lambda": null, "superconducting_temperature_K": null}, "structure": {"cell": {"a": 9.185}, "sites": [["Lu", "4a", 0, 0, 0], ["Cu", "24d", 0, 0.25, 0.25], ["O", "32f", 0.1432, 0.1432, 0.1432]], "relaxed_in": "r²SCAN", "starting_structure": "a calculated one, made by putting other elements into a structure from the Materials Project or the Crystallography Open Database and relaxing it with the learned potential PET-OMat"}, "ground_state": {"method": "r²SCAN", "program": "dft", "energy_above_hull_meV_per_atom": 44, "magnetic_order": "ferrimagnetic"}, "notes_on_the_results": {"notes": ["No value is given. The ground state has moments, which a run in PBEsol didn't keep, and this calculation is of the crystal without them.", "The run for the linear response has 6.5 times as many states at the Fermi level as the ground state's, so its coupling could be that of another state. Relaxed again, its volume is 0.4% smaller. The run's numbers follow all the same. They may be far off.", "The DFT code relaxed the crystal again in r²SCAN, where its volume is 0.4% smaller. Linear response gave its harmonic phonons and their coupling to the electrons, on a mesh that stands for a supercell 13 Å wide. The electrons' smearing of 0.4 eV, with which the phonons were calculated, can hide a weak charge-density wave. For the sums over the Fermi surface, the phonons and their coupling were interpolated onto a much denser mesh.", "Coupling: λ = 0.34, with 0.61 states per eV per atom at r²SCAN's Fermi level. The density of states is averaged over much less than 0.1 eV, and a mean over that range differs from it. The phonons that couple have a logarithmic mean of 32.4 meV and a root mean square of 44.8 meV, so λ⟨ω²⟩ = 685 meV². That product goes inversely as the mass of the atoms that move, so it weighs light atoms most, and compares the strength of scattering only between crystals of like masses. The highest phonon is 70.1 meV.", "Phonons under 47.0 meV give half of λ. By wavevector, the 48% of the zone that couples most strongly gives half. The three lowest of the 45 branches give 9%. By the atoms that move, Lu gives 0.02, Cu gives 0.14 and O gives 0.18.", "Transition: the isotropic Eliashberg equations give 0.12 K with an assumed repulsion of μ* = 0.13 at the phonons' root mean square energy, 0.44 K with 0.10 and none down to 0.1 K with 0.16. McMillan's formula gives 0.16 K, and Allen and Dynes's 0.16 K.", "The anisotropic equations, which let the gap vary over the Fermi surface as it can in a clean crystal, and follow the density of states away from the Fermi level, give 0.25 K. At a quarter of that temperature, the middle 90% of the states at the Fermi level have gaps of 0.022 to 0.047 meV, a spread of 75% of their mean. With a transition under 1 K, that spread is unsure, and isn't among the values.", "The coupling makes the electrons 1 + λ = 1.34 times as heavy, and with that their heat capacity over the temperature is γ = 28.93 mJ/(mol K²) per formula unit. The bands alone give a plasma energy of E = 2.3 eV and a Fermi speed of v = 0.20 × 10⁶ m/s, in the mean over directions. Without defects, the London penetration depth is then ħc√(1 + λ)/E = 101 nm. Mitrović's fit gives a superconducting gap of Δ = 0.0185 meV for the isotropic transition, and so a coherence length of ħv/(πΔ(1 + λ)) = 1710 nm.", "With an eighth of the points on the mesh for the Fermi surface, λ comes out 1% lower, and the transition within 0.1 K. The full mesh's density of states is within 3% of the converged one. The phonons' own mesh wasn't refined.", "The Fermi level lies on a narrow peak, where the density of states is 36% above its mean over about 0.2 eV either way. The smeared phonons don't feel that peak, and scattering would wash it out, so λ may be too high.", "The remaining notes are on the crystal's structure and ground state.", "In its magnetic order, a distortion strains the crystal by up to 0.4% and shifts atoms by up to 0.02 Å, which is averaged out in the structure that is given."]}, "run_times": {"this_property": ["r²SCAN single point, 2 runs (15 atoms): 10 s (4×4×4 k-mesh) and 31 s (8×8×8 k-mesh) on 4 vCPUs (Intel Xeon).", "r²SCAN relaxation (15 atoms, 6×6×6 k-mesh, 4 steps): 12 s on 16 vCPUs (Intel Xeon).", "r²SCAN DFPT electron–phonon coupling with its ground state, Boltzmann resistivity and Eliashberg equations (15 atoms, 6×6×6 k-mesh, 2×2×2 q-mesh, 14×14×14 fine k- and q-mesh): 11 min on 60 vCPUs (Intel Xeon).", "Together these used 11 vCPU-hours."]}}